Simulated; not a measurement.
{"formula": "C4H8F2O6Pb2S2", "space_group": "C2/c", "property": "effective masses", "method": {"name": "r²SCAN+rVV10 without spin–orbit coupling or phonons, as the bare bands' conductivity masses, averaged over each edge's carriers at 300 K", "program": "The DFT code and BoltzTraP2 26.3.1"}, "notes": ["A carrier's mass is the harmonic mean over directions.", "The distance to the next band is the least at one k-point, among the states within 0.1 eV of the edge.", "Spin–orbit coupling on its heavy atoms can change the masses markedly.", "Values are capped at 50 mₑ. A heavier mass is only rough, and the interpolation's noise can make it far too light.", "Coordinates of k are in the reciprocal axes of the conventional cell.", "The remaining notes are on the crystal's structure and ground state.", "The gap in r²SCAN+rVV10 is typically 20 to 30% too narrow, by our tests.", "With spin–orbit coupling a gap in r²SCAN+rVV10 is usually too narrow, so it needn't be nearer the real one than the gap without."], "caution": "Some of these results are doubtful; see the notes after them.", "values": {"electron_mass_mₑ": 2.0, "electron_masses_by_direction_mₑ": {"along b": 1.3, "along c": 1.5, "normal to the bc plane": "over 50"}, "electron_density_of_states_mass_mₑ": 6.3, "effective_density_of_conduction_states_at_300_K_per_cm3": 4e+20, "conduction_bottom_at": "near k = (0.5, 0.4, −0.17)", "distance_to_the_next_conduction_band_eV": 0.0, "hole_mass_mₑ": 3.1, "hole_masses_by_direction_mₑ": {"along b": 2.1, "along c": 2.2, "normal to the bc plane": "over 50"}, "hole_density_of_states_mass_mₑ": 4.6, "effective_density_of_valence_states_at_300_K_per_cm3": 2.5e+20, "valence_top_at": "zone-boundary point k = (0.5, 0.5, 0)", "distance_to_the_next_valence_band_eV": 0.0}, "structure": {"cell": {"a": 26.569, "b": 4.567, "c": 8.714, "beta": 97.57}, "sites": [["Pb", "8f", 0.2041, 0.0159, 0.3571], ["H", "8f", 0.0256, 0.2754, 0.1153], ["H", "8f", 0.0292, 0.2759, 0.9152], ["H", "8f", 0.0698, 0.234, 0.6414], ["H", "8f", 0.0731, 0.2336, 0.4389], ["C", "8f", 0.0251, 0.4181, 0.0141], ["C", "8f", 0.0701, 0.3728, 0.5394], ["O", "8f", 0.1249, 0.2482, 0.2082], ["O", "8f", 0.1297, 0.2535, 0.9313], ["O", "8f", 0.1699, 0.3555, 0.5951], ["S", "8f", 0.1281, 0.431, 0.0714], ["F", "8f", 0.2481, 0.4623, 0.8759]], "relaxed_in": "r²SCAN+rVV10", "starting_structure": "a measured one from the Crystallography Open Database"}, "ground_state": {"method": "r²SCAN+rVV10", "program": "dft", "energy_above_hull_meV_per_atom": 115, "magnetic_order": "none"}, "notes_on_the_results": {"notes": ["Electrons, whose edge lies at a point near k = (0.5, 0.4, −0.17): 1.28 mₑ along b, 1.47 along c and 72 normal to the bc plane, with a harmonic mean of 2.04. Their density-of-states mass, with all bands and valleys, is 6.33 mₑ. At the edge's own wavevector, the next band lies 0.17 eV higher. Among the states within 0.1 eV of the edge, that vertical distance falls to zero.", "Holes, whose edge lies at the zone-boundary point k = (0.5, 0.5, 0): 2.06 mₑ along b, 2.17 along c and 89 normal to the bc plane, with a harmonic mean of 3.13. Their density-of-states mass, with all bands and valleys, is 4.57 mₑ. At the edge's own wavevector, the next band lies 0.02 eV lower. Among the states within 0.1 eV of the edge, that vertical distance falls to zero."], "on_the_method": {"known_error": "We have no test on bands as narrow as its holes', whose masses depend strongly on the functional, and whose real carriers often hop as small polarons."}}, "run_times": {"this_property": ["r²SCAN+rVV10 single point with band energies, 7 runs (48 atoms, 25 k-points): from 8 s (bands at 1 k-point) to 72 s (bands at 320 k-points) on 16 vCPUs (AMD EPYC), summing to 4.5 min.", "BoltzTraP2, band interpolation and Boltzmann transport (48 atoms, 8 bands, 750 irreducible k-points): 29 s on 4 vCPUs (AMD EPYC).", "Together these used 74 vCPU-minutes."]}}